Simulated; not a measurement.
{"formula": "Na2ZnSn2S6", "space_group": "Fdd2", "property": "an insulator's gap by GW with its levels iterated, and r²SCAN's screening held", "method": {"name": "evGW₀, starting from the crystal as relaxed in r²SCAN+rVV10", "program": "VASP 6.6.1; our DFT code", "as_run": ["evGW₀, by VASP on top of our DFT code's G₀W₀, on the structure that r²SCAN+rVV10 relaxed in our DFT code, without spin–orbit coupling or phonons. The levels in G are iterated, while the orbitals and the screening stay r²SCAN's."], "by_quantity": ["band gap, least direct gap: evGW₀"], "in_general": "The quasiparticle levels are put back into the Green's function until they reproduce themselves, while the orbitals and the screening stay r²SCAN's. That suits s and p semiconductors, and fails where r²SCAN's bands are poor. Spin–orbit coupling and phonons are left out. On nine simple solids it missed measured gaps, with phonons' effect removed, by 0.1 eV on average and 0.4 at worst. Our DFT code calculates the first step and VASP the further cycles. Our own scripts extrapolate the first step in plane waves and k-points, add the cycles' change, and interpolate onto denser bands."}, "notes": ["evGW₀, by VASP on top of our DFT code's G₀W₀, on the structure that r²SCAN+rVV10 relaxed in our DFT code, without spin–orbit coupling or phonons. The levels in G are iterated, while the orbitals and the screening stay r²SCAN's."], "structure": {"cell": {"a": 13.008, "b": 23.448, "c": 7.241}, "sites": [["Na", "16b", 0.0785, 0.2005, 0], ["Zn", "8a", 0, 0, 0.2376], ["Sn", "16b", 0.1225, 0.1111, 0.5143], ["S", "16b", 0.0372, 0.4208, 0.5545], ["S", "16b", 0.0547, 0.3629, 0.0762], ["S", "16b", 0.1044, 0.2648, 0.6724]], "relaxed_in": "r²SCAN+rVV10", "starting_structure": "a measured one from the Crystallography Open Database"}, "values": {"band_gap_by_evGW₀_in_eV": 3.63, "least_direct_gap_by_evGW₀_in_eV": 3.63}, "notes_on_the_results": {"notes": ["Band gap by evGW₀: 3.63 eV, direct, at Γ. Other k-points, in another valley or along a flat band, lie so near an edge in energy that whether the gap is direct is too close to tell. Taken at face value, the valence band is 0.03 eV lower at the zone-boundary point k = (0, 1, 0) than at Γ. Here k is in the reciprocal axes of the conventional cell.", "Between the two edge states r²SCAN gives a gap of 2.21 eV, one step of GW from it gives 3.41 and evGW₀ gives 3.63.", "One step keeps only the share Z of the correction, 0.76 at the top and 0.80 at the bottom, and iterating the levels restores part of the rest.", "Convergence: the first step is our DFT code's, extrapolated in its k-mesh and basis, with a remainder that is fitted to higher cutoffs in small cells. What the cycles add to it is VASP's, on 3 k-points with the screening cut off at 100 eV. The numerical error is about ±0.08 eV, its largest part from the first step's extrapolations.", "Spin–orbit coupling changes r²SCAN's gap by under 0.02 eV, which isn't included."], "on_the_method": {"caveats": ["The numerical error is about ±0.08 eV, its largest part from the first step's extrapolations."], "uncertainty_of_the_calculation": {"band gap": "0.08 eV"}}}, "run_times": {"this_calculation": ["Our DFT code, G₀W₀@r²SCAN quasiparticle energies with their ground state, 4 runs (22 atoms): from 37 s (3 k-points, 1,467 bands, 105 eV screening cutoff) to 95 s (3 k-points, 2,775 bands, 165 eV screening cutoff) on 16 vCPUs, summing to 4.4 min.", "Our DFT code, G₀W₀@r²SCAN quasiparticle energies with their ground state (22 atoms, 3 k-points, 1,348 bands, 100 eV screening cutoff): 52 s on 4 vCPUs (AMD EPYC).", "Our DFT code, G₀W₀@r²SCAN quasiparticle energies with their ground state (22 atoms, 3 k-points, 5,374 bands, 260 eV screening cutoff): 6.3 min on 60 vCPUs (AMD EPYC).", "Our DFT code, r²SCAN+rVV10 single point with band energies (22 atoms, 20 k-points, bands at 3 k-points): 15 s on 4 vCPUs (AMD EPYC).", "Our DFT code, r²SCAN single point (22 atoms, 20 k-points): 13 s on 4 vCPUs (AMD EPYC).", "Our DFT code, r²SCAN single point (22 atoms, 75 k-points): 10 s on 16 vCPUs (AMD EPYC).", "Our DFT code, r²SCAN single point with band energies (22 atoms, 20 k-points, bands at 27 k-points): 9 s on 16 vCPUs (AMD EPYC).", "Our DFT code, r²SCAN single point with band energies, 3 runs (22 atoms, 20 k-points): from 12 s (bands at 1 k-point) to 18 s (bands at 8 k-points) on 4 vCPUs (AMD EPYC), summing to 46 s.", "Our DFT code, r²SCAN+SOC single point with band energies (22 atoms, 20 k-points, with a search for the band edges over many further k-points): 54 s on 16 vCPUs (AMD EPYC)."]}}